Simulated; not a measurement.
{"formula": "BaAu6In4", "space_group": "P-6", "property": "plasma frequency and Fermi velocity", "method": {"name": "r²SCAN", "program": "The DFT code and BoltzTraP2 26.3.1", "known_error": "In our tests on 28 metals, its plasma frequencies missed the measured ones by 13% in the median and were mostly too high, most of all in the magnets Fe and FeSn, at 1.7 and 2.6 times the measured."}, "notes": ["BoltzTraP2 interpolated the bands from 735 irreducible k-points. The sums over the Fermi surface are at 300 K, without spin–orbit coupling. The plasma frequency is Drude's, unscreened. All electrons are taken to have one mean free path λ, which isn't calculated. Correlations that make electrons heavier are left out."], "structure": {"cell": {"a": 7.848, "c": 4.626}, "sites": [["Ba", "1a", 0, 0, 0], ["Au", "3j", 0.4835, 0.0949, 0], ["Au", "3k", 0.1328, 0.4011, 0.5], ["In", "1c", "1/3", "2/3", 0], ["In", "3k", 0.4049, 0.2825, 0.5]], "relaxed_in": "r²SCAN", "starting_structure": "a calculated one from the Alexandria database"}, "values": {"plasma_frequency_eV": 4.74, "rms_fermi_velocity_1e5_m_per_s": 6.56, "resistivity_times_mean_free_path_1e-16_ohm_m2": 15.8, "lowest_plasma_frequency_eV": 4.43, "highest_plasma_frequency_eV": 5.3, "resistivity_times_mean_free_path_along_best_axis_1e-16_ohm_m2": 13.4, "resistivity_times_mean_free_path_along_worst_axis_1e-16_ohm_m2": 17.4}, "ground_state": {"method": "r²SCAN", "program": "dft", "energy_above_hull_meV_per_atom": 34, "magnetic_order": "none"}, "notes_on_the_results": {"notes": ["The plasma frequency is 4.43 eV in the ab plane and 5.30 along c, with a root mean square of 4.74. On their own k-mesh, these sums have 0.45 states per eV and atom at the Fermi level.", "The resistivity times λ is 17.4 × 10⁻¹⁶ Ω m² in the ab plane and 13.4 along c, with a harmonic mean of 15.8."]}, "run_times": {"this_property": ["r²SCAN single point with band energies (11 atoms, 225 k-points, bands at 48 k-points): 41 s on 4 vCPUs (AMD EPYC).", "r²SCAN single point with band energies, 6 runs (11 atoms, 225 k-points): from 25 s (bands at 112 k-points) to 55 s (bands at 735 k-points) on 16 vCPUs (AMD EPYC), summing to 3.9 min.", "BoltzTraP2, band interpolation and Boltzmann transport, 4 runs (11 atoms, 7 bands): from 10 s (112 irreducible k-points) to 15 s (735 irreducible k-points) on 4 vCPUs (AMD EPYC), summing to 49 s.", "Together these used 68 vCPU-minutes."]}}